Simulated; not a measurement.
{"formula": "SrCa2As2", "space_group": "P-3m1", "property": "phonon spectrum", "method": {"name": "harmonic phonons by finite displacements in r²SCAN+rVV10", "program": "The DFT code for the forces and phonopy 4.13 for the interpolation, with our own scripts for the force constants and sums", "known_error": "In our tests of r²SCAN on insulators without moments, the highest optical frequency at Γ, without any longitudinal shift, was typically 1.3% from the measured one (91 crystals) and the entropy at 298 K 1.2% (62), with nine in ten within about 6 and 4%, but one soft polar mode was 30% too low."}, "notes": ["The force constants are from frozen waves at 8 distinct wavevectors, on a superlattice that is at least 15 Å across.", "The LO–TO splitting is from Born charges and ε∞ found by perturbation theory with r²SCAN.", "The optical frequencies at Γ are without the shift of the longitudinal modes.", "The sums over the modes are given whether or not the crystal survives to each temperature, and leave out anharmonicity and thermal expansion.", "An instability between the calculated wavevectors could be missed, as could a weak one to a uniform strain.", "The Debye temperature is that of a Debye spectrum with the same mean frequency, and can lie far from the usual one, which rests on the sound waves.", "The dispersion's lines are in the reciprocal axes of the conventional cell, and run from Γ up to the wave that doubles the primitive cell. A point with * is interpolated, which is least sure for the lowest branches, and can make a real mode imaginary. At ζ = 0 the longitudinal modes have their shift for that direction.", "The remaining notes are on the crystal's structure and ground state.", "The gap in r²SCAN+rVV10 is typically 20 to 30% too narrow, by our tests."], "values": {"has_imaginary_modes": false, "highest_frequency_cm-1": 255, "optical_frequencies_at_gamma_cm-1": [100, 100, 102, 102, 127, 141, 181, 186, 212, 212, 222, 222], "highest_longitudinal_frequency_at_gamma_cm-1": 255, "frequencies_at_zone_boundary_cm-1": {"A": [60, 60, 66, 66, 74, 92, 112, 112, 166, 190, 213, 213, 216, 221, 221], "L": [63, 72, 90, 94, 103, 112, 114, 144, 148, 162, 176, 206, 224, 228, 248], "M": [72, 84, 88, 96, 103, 113, 122, 133, 147, 170, 176, 204, 226, 231, 232]}, "dispersion_cm-1": {"(ζ, 0, 0)": {"ζ = 0": [0, 0, 0, 100, 100, 102, 116, 127, 141, 181, 186, 212, 222, 222, 255], "ζ = 1/8*": [24, 30, 46, 99, 104, 106, 113, 125, 141, 176, 184, 211, 223, 225, 254], "ζ = 1/4": [46, 58, 83, 98, 106, 107, 117, 121, 140, 172, 178, 208, 224, 227, 249], "ζ = 3/8*": [63, 80, 89, 93, 107, 111, 122, 128, 142, 168, 178, 205, 225, 227, 241], "ζ = 1/2": [72, 84, 88, 96, 103, 113, 122, 133, 147, 170, 176, 204, 226, 231, 232]}, "(ζ, ζ, 0)": {"ζ = 0": [0, 0, 0, 100, 100, 102, 116, 127, 141, 181, 186, 212, 222, 222, 255], "ζ = 1/6*": [52, 69, 88, 95, 108, 114, 117, 120, 139, 174, 175, 209, 225, 226, 245], "ζ = 1/4": [69, 87, 88, 95, 114, 115, 128, 129, 145, 165, 175, 205, 224, 227, 235], "ζ = 1/3*": [74, 86, 86, 109, 109, 112, 138, 141, 141, 168, 168, 204, 226, 226, 227], "ζ = 1/2": [72, 84, 88, 96, 103, 113, 122, 133, 147, 170, 176, 204, 226, 231, 232]}, "(0, 0, ζ)": {"ζ = 0": [0, 0, 0, 100, 100, 102, 102, 141, 156, 186, 212, 212, 217, 222, 222], "ζ = 1/8*": [17, 17, 21, 94, 94, 106, 106, 134, 159, 187, 212, 212, 217, 222, 222], "ζ = 1/4*": [34, 34, 41, 86, 86, 110, 110, 120, 163, 188, 212, 212, 217, 222, 222], "ζ = 3/8*": [49, 49, 61, 76, 76, 104, 112, 112, 165, 189, 212, 212, 216, 221, 221], "ζ = 1/2": [60, 60, 66, 66, 74, 92, 112, 112, 166, 190, 213, 213, 216, 221, 221]}}, "density_of_states": {"bin_width_cm-1": 20, "percent_of_modes": [0, 1, 4, 9, 13, 18, 10, 6, 11, 2, 7, 16, 4]}, "mean_frequency_cm-1": 144, "mean_frequency_by_element_cm-1": {"Sr": 99, "Ca": 181, "As": 131}, "debye_temperature_of_the_mean_frequency_K": 277, "widest_gap_cm-1": 0, "zero_point_energy_meV_per_atom": 26.8, "vibrational_free_energy_meV_per_atom": {"50 K": 26, "100 K": 22, "200 K": 0, "298 K": -33, "600 K": -178, "1000 K": -431}, "vibrational_entropy_J_per_K_mol_atoms": {"50 K": 4.3, "100 K": 13.5, "200 K": 27.6, "298 K": 36.9, "600 K": 53.9, "1000 K": 66.6}, "isochoric_heat_capacity_J_per_K_mol_atoms": {"50 K": 8.8, "100 K": 17.5, "200 K": 22.6, "298 K": 23.8, "600 K": 24.7, "1000 K": 24.8}, "isochoric_specific_heat_at_298_K_J_per_g_K": 0.375, "mean_on_site_force_constant_N_per_m": {"Sr": 56, "Ca": 85, "As": 86}, "rms_displacement_along_one_axis_at_298_K_Å": {"Sr": 0.111, "Ca": 0.107, "As": 0.102}, "rms_displacement_along_one_axis_at_0_K_Å": {"Sr": 0.047, "Ca": 0.053, "As": 0.045}, "rms_displacement_by_axis_at_298_K_Å": {"Sr": {"c": 0.104, "perpendicular to c": 0.114}, "Ca": {"c": 0.115, "perpendicular to c": 0.103}, "As": {"c": 0.108, "perpendicular to c": 0.098}}}, "structure": {"cell": {"a": 4.798, "c": 7.574}, "sites": [["Sr", "1a", 0, 0, 0], ["Ca", "2d", "1/3", "2/3", 0.3532], ["As", "2d", "1/3", "2/3", 0.7575]], "relaxed_in": "r²SCAN+rVV10", "starting_structure": "a calculated one from the Alexandria database"}, "ground_state": {"method": "r²SCAN+rVV10", "program": "dft", "energy_above_hull_meV_per_atom": 0, "magnetic_order": "none"}, "notes_on_the_results": {"notes": ["The zone's boundary is listed only where a wave doubles the cell. The softest mode there has 56% of its kinetic energy on Sr, 33% on As and 10% on Ca, and moves the atoms mostly perpendicular to c. Sr moves furthest.", "The spectrum has no gap wider than 6 cm⁻¹."]}, "run_times": {"this_property": ["r²SCAN+rVV10 single point, 7 runs (5 atoms, 192 k-points): 11 to 27 s each on 4 vCPUs (AMD EPYC), summing to 2.6 min.", "r²SCAN+rVV10 single point, 34 runs: from 10 s (10 atoms, 96 k-points) to 57 s (20 atoms, 48 k-points) on 16 vCPUs (AMD EPYC), summing to 13 min.", "r²SCAN DFPT permittivity and Born charges with their ground state (5 atoms, 144 k-points, further k-points of its own for the field's response): 34 s on 4 vCPUs (AMD EPYC).", "phonopy, phonon spectrum and thermal properties from given force constants (5 atoms): 2 s on 4 vCPUs (Intel Xeon).", "phonopy, phonon density of states from given force constants (5 atoms): 1 s on 4 vCPUs (Intel Xeon).", "phonopy, phonon dispersion from given force constants (5 atoms): 1 s on 4 vCPUs (Intel Xeon).", "Together these used 3.6 vCPU-hours."]}}